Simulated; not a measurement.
{"formula": "Li3In3RhO8", "space_group": "R-3m", "property": "refractive index and optical absorption", "method": {"name": "r²SCAN by independent particles, moved to HSE06's gap, without excitons, local fields, phonons or spin–orbit coupling", "program": "dft", "known_error": "We have no test on magnets, and in our tests on 54 other crystals with direct gaps over 1.2 eV, it missed the refractive index measured below the gap by 3% on average."}, "notes": ["Spin–orbit coupling, which is left out, may change the gap and this spectrum.", "The onsets share the error of HSE06's gap. In our one test on a magnet of a 4d or 5d metal HSE06's gap was about 2 eV wider than the measured one, and in 44 magnetic insulators of 3d metals it missed by 0.7 eV on average.", "Coordinates of k are in the reciprocal axes of the conventional cell.", "The remaining notes are on the crystal's structure and ground state.", "r²SCAN can choose the wrong magnetic order, or give one to a crystal that really has none."], "caution": "Some of these results are doubtful; see the notes after them.", "structure": {"cell": {"a": 6.332, "c": 14.633}, "sites": [["Li", "9d", 0.5, 0, 0.5], ["In", "9e", 0.5, 0, 0], ["Rh", "3a", 0, 0, 0], ["O", "6c", 0, 0, 0.2541], ["O", "18h", 0.1533, 0.8467, 0.0753]], "relaxed_in": "r²SCAN", "starting_structure": "a calculated one from the Alexandria database"}, "values": {"refractive_index_at_long_wavelengths": 2.11, "electronic_permittivity": 4.47, "refractive_index_at_589_nm": 2.19, "refractive_index_at_589_nm_by_polarisation": {"across c": 2.13, "along c": 2.32}, "birefringence_at_long_wavelengths": 0.153, "birefringence_at_589_nm": 0.187, "abbe_number": null, "onset_of_direct_absorption_at_1_per_μm_eV": 1.73, "onset_above_band_gap_eV": 0.11, "onset_of_direct_absorption_at_10_per_μm_eV": 2.15, "direct_absorption_at_589_nm_per_μm": 5.7, "efficiency_of_an_ideal_solar_cell_0.5_μm_thick_by_direct_absorption_percent": 17.2}, "ground_state": {"method": "r²SCAN", "program": "dft", "energy_above_hull_meV_per_atom": 63, "magnetic_order": "ferromagnetic"}, "notes_on_the_results": {"notes": ["Every transition is moved up by 1.41 eV, which makes the least direct gap 1.72 eV, as in HSE06. The band gap in HSE06 is 1.62 eV, and without phonons nothing is absorbed between the two.", "The transition across r²SCAN's least direct gap, at the zone-boundary point k = (0, 0, 1.5), is forbidden or nearly so: its Kane energy 2|p|²/m is under 0.01 eV. No transition at that point up to 3.0 eV higher has a mean Kane energy of 1 eV.", "Some polarisation reaches 1 per μm at 1.73 eV, and at 1.81 eV all of them do, a spread of 0.08 eV. By axis, it is first reached at 1.73 eV across c and 1.81 eV along c.", "Up to 9 eV, the mean ε₂, smoothed by 0.1 eV, has peaks of 1.4 at 2.1 eV, 2.5 at 3.6 eV, 7.1 at 6.4 eV and 4.6 at 7.7 eV.", "Light of 589 nm lies above the direct gap, so the index there is the real part of a complex one, which we haven't tested and which can change fast with the wavelength. The mean index doesn't rise from 656 nm to 486, where it is 2.34 and 2.13, so it has no Abbe number.", "Sunlight (AM1.5G) offers 24.8 mA/cm² above the band gap of 1.62 eV, of which a film 500 nm thick on a mirror, with no reflection at its front, absorbs 14.3 by direct transitions. With only the radiative loss of a perfect absorber with that gap, a film's efficiency would be 17.2%. That is as uncertain as the absorption near the edge.", "The shift exceeds the gap that it corrects, so the strength of the absorption near the edge is uncertain. Where that absorption is strong, the index is uncertain too, even at long wavelengths. In a magnet one shift for all transitions is crude, and those within an ion's own shell, which colour many such crystals, are missing.", "HSE06 can hold up moments and open a false gap in a compound of a 4d or 5d metal that is really a metal, as many ruthenates and molybdates are.", "The remaining notes are on the crystal's structure and ground state.", "Without a U, the gap in r²SCAN of a compound with moments on an open d shell can be several times too narrow.", "The ground state leaves out spin–orbit coupling, which is strong on Rh, and can change or remove the moments, and with them the order and any gap."]}, "run_times": {"this_property": ["HSE06 single point with band energies (15 atoms, 50 k-points, bands at 2 k-points, spin-polarised): 50 s on 16 vCPUs (Intel Xeon).", "r²SCAN single point with independent-particle optics (15 atoms, 6×6×6 k-mesh, 102 bands, k·p interpolation between the k-points, spin-polarised): 2.9 min on 4 vCPUs (Intel Xeon).", "r²SCAN single point with independent-particle optics (15 atoms, 6×6×6 k-mesh, 1 k-point for the optics, 23 empty bands, spin-polarised): 2.0 min on 4 vCPUs (Intel Xeon).", "Together these used 33 vCPU-minutes."]}}